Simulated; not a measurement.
{"formula": "RbLa9Ir4O24", "space_group": "I4/m", "property": "phonon spectrum", "method": {"name": "harmonic phonons by finite displacements in r²SCAN", "program": "The DFT code for the forces and phonopy 4.13 for the interpolation, with our own scripts for the force constants and sums", "known_error": "In our tests of r²SCAN on magnetic insulators, mostly with a U, the highest optical frequency at Γ, without any longitudinal shift, was typically 1% from the measured one and at worst 35% (17 crystals), and the entropy, which lacks the spins' part, up to 22% too low (4)."}, "notes": ["The force constants are from frozen waves at 4 distinct wavevectors, on a superlattice that is at least 15 Å across. The softest waves were calculated again with more k-points.", "Its magnetic state has less symmetry than its space group, as has any distortion that comes with it, which can split modes, and where it makes two kinds of one named point, the softer is listed.", "The sums over the modes are given whether or not the crystal survives to each temperature, and leave out anharmonicity, thermal expansion and the spins' part.", "An instability between the calculated wavevectors could be missed, as could a weak one to a uniform strain.", "The Debye temperature is that of a Debye spectrum with the same mean frequency, and can lie far from the usual one, which rests on the sound waves.", "The dispersion's lines are in the reciprocal axes of the conventional cell, and run from Γ up to the wave that doubles the primitive cell. A point with * is interpolated, which is least sure for the lowest branches, and can make a real mode imaginary. Without the LO–TO splitting, its longitudinal modes may be too low at ζ = 0, and any interpolated point is less sure. Only the lowest and the highest modes are listed, and … stands for the rest.", "Wavevectors q are in the reciprocal axes of the conventional cell.", "The values leave out spin–orbit coupling.", "The remaining notes are on the crystal's structure and ground state.", "The ground state's band edges weren't searched for again with spin–orbit coupling, so its gap with that may be too wide. The ground state's two gaps alone don't show whether spin–orbit coupling has inverted the bands.", "The magnetic orders were compared without spin–orbit coupling, which is strong on Ir, and can change which is lowest.", "r²SCAN can choose the wrong magnetic order, or give one to a crystal that really has none."], "caution": "Some of these results are doubtful; see the notes after them.", "structure": {"cell": {"a": 7.729, "c": 17.964}, "sites": [["Rb", "2a", 0, 0, 0], ["La", "2b", 0, 0, 0.5], ["La", "16i", 0.1824, 0.3161, 0.3552], ["Ir", "4c", 0, 0.5, 0], ["Ir", "4e", 0, 0, 0.2603], ["O", "4e", 0, 0, 0.1512], ["O", "4e", 0, 0, 0.3728], ["O", "8h", 0.2074, 0.633, 0], ["O", "16i", 0.0602, 0.7554, 0.2656], ["O", "16i", 0.0987, 0.3675, 0.0879]], "relaxed_in": "r²SCAN", "starting_structure": "a measured one from the Crystallography Open Database"}, "values": {"has_imaginary_modes": false, "highest_frequency_cm-1": 709, "optical_frequencies_at_gamma_cm-1": [50, 50, 58, 58, 72, 72, 86, 86, 88, 93, 93, 93, 94, 96, 99, 99, 105, 106, 106, 110, 110, 113, 118, 126, 129, 134, 134, 136, 143, 143, 155, 155, 159, 163, 163, 164, 168, 178, 180, 184, 186, 186, 197, 200, 202, 202, 205, 230, 236, 236, 251, 259, 259, 268, 268, 273, 280, 293, 293, 296, 306, 306, 319, 319, 327, 328, 336, 336, 347, 350, 352, 361, 361, 373, 373, 376, 385, 390, 394, 408, 409, 409, 410, 427, 435, 435, 448, 512, 512, 512, 530, 534, 534, 542, 551, 565, 565, 565, 574, 586, 611, 613, 613, 614, 621, 621, 625, 631, 656, 658, 709], "frequencies_at_zone_boundary_cm-1": {"q = (1/2, 1/2, 0)": [25, 38, 54, 56, 62, 64, 68, 69, 75, 76, 77, 82, 85, 87, 90, 98, 103, 105, 108, 111, 112, 115, 118, 121, 121, 124, 126, 127, 133, 135, 137, 141, 141, 146, 150, 151, 161, 164, 169, 172, 173, 175, 178, 180, 184, 186, 189, 197, 200, 206, 225, 231, 238, 242, 249, 267, 275, 276, 280, 285, 298, 301, 305, 313, 318, 320, 322, 324, 329, 335, 338, 345, 352, 357, 365, 368, 372, 373, 377, 380, 388, 399, 403, 414, 419, 419, 423, 442, 444, 444, 488, 507, 514, 525, 529, 542, 542, 548, 551, 561, 568, 574, 580, 605, 605, 613, 624, 625, 636, 644, 653, 656, 667, 702], "q = (1/2, 0, 1/2)": [39, 51, 52, 53, 58, 58, 63, 73, 79, 81, 82, 85, 87, 89, 92, 95, 98, 100, 104, 106, 108, 109, 111, 114, 118, 123, 127, 132, 133, 135, 137, 142, 146, 151, 153, 154, 158, 159, 161, 166, 173, 178, 182, 184, 187, 189, 191, 200, 203, 207, 235, 237, 244, 250, 251, 253, 266, 273, 277, 285, 293, 297, 301, 312, 314, 320, 322, 327, 333, 338, 339, 346, 352, 356, 363, 367, 370, 378, 380, 382, 388, 391, 405, 408, 419, 423, 425, 430, 443, 449, 496, 504, 516, 525, 532, 542, 544, 553, 563, 566, 570, 575, 589, 593, 602, 610, 616, 623, 626, 641, 648, 654, 666, 703], "q = (0, 0, 1)": [41, 41, 50, 50, 53, 53, 58, 58, 79, 79, 87, 87, 87, 94, 94, 96, 100, 100, 100, 103, 108, 111, 112, 112, 113, 124, 126, 126, 130, 130, 132, 144, 146, 146, 153, 153, 153, 159, 159, 168, 183, 186, 188, 188, 196, 197, 197, 199, 202, 204, 230, 237, 237, 252, 256, 256, 273, 273, 280, 281, 293, 293, 299, 308, 308, 317, 317, 320, 322, 336, 336, 350, 356, 357, 357, 373, 376, 376, 380, 387, 391, 392, 399, 421, 421, 423, 430, 430, 436, 459, 494, 494, 504, 510, 550, 552, 552, 554, 561, 563, 563, 582, 584, 602, 602, 606, 611, 617, 631, 631, 641, 660, 667, 705]}, "dispersion_cm-1": {"(ζ, 0, 0)": {"ζ = 0": [0, 0, 0, 50, 50, 58, 58, 72, 72, 86, 86, 88, 93, 93, 93, 94, 96, 99, 99, 105, 106, 106, 110, 110, 113, "…", 625, 631, 656, 658, 709], "ζ = 1/2*": [38, 49, 53, 54, 59, 61, 65, 69, 76, 81, 83, 83, 89, 89, 91, "…", 642, 648, 655, 665, 703], "ζ = 1": [41, 41, 50, 50, 53, 53, 58, 58, 79, 79, 87, 87, 87, 93, 94, 96, 100, 100, 100, 103, 108, 111, "…", 631, 631, 641, 660, 667, 705]}, "(ζ, ζ, 0)": {"ζ = 0": [0, 0, 0, 50, 50, 58, 58, 72, 72, 86, 86, 88, 93, 93, 93, 94, 96, 99, 99, 105, 106, 106, 110, 110, 113, "…", 625, 631, 656, 658, 709], "ζ = 1/4*": [31, 43, 44, 52, 54, 56, 69, 72, 75, 78, 81, 84, 87, 91, 93, "…", 634, 644, 657, 661, 706], "ζ = 1/2": [25, 38, 54, 56, 62, 64, 68, 69, 75, 76, 77, 82, 85, 87, 90, "…", 644, 653, 656, 667, 702]}, "(0, 0, ζ)": {"ζ = 0": [0, 0, 0, 50, 50, 58, 58, 72, 72, 86, 86, 88, 93, 93, 93, 94, 96, 99, 99, 105, 106, 106, 110, 110, 113, "…", 625, 631, 656, 658, 709], "ζ = 1/2*": [24, 24, 48, 48, 54, 57, 57, 69, 69, 78, 78, 87, 92, 92, 94, 94, 95, 100, 100, 106, 107, 107, 110, "…", 627, 627, 638, 659, 662, 707], "ζ = 1": [41, 41, 50, 50, 53, 53, 58, 58, 79, 79, 87, 87, 87, 93, 94, 96, 100, 100, 100, 103, 108, 111, "…", 631, 631, 641, 660, 667, 705]}}, "density_of_states": {"bin_width_cm-1": 40, "percent_of_modes": [1, 8, 13, 11, 10, 4, 6, 6, 7, 7, 6, 1, 3, 5, 4, 5, 3, 1]}, "mean_frequency_cm-1": 296, "mean_frequency_by_element_cm-1": {"Rb": 81, "La": 125, "Ir": 189, "O": 387}, "debye_temperature_of_the_mean_frequency_K": 568, "widest_gap_cm-1": 35, "branch_groups": [{"branches": 50, "range_cm-1": [0, 208], "kinetic_energy_percent": {"La": 52, "O": 23, "Ir": 19}}, {"branches": 40, "range_cm-1": [224, 459], "kinetic_energy_percent": {"O": 94}}, {"branches": 23, "range_cm-1": [488, 667], "kinetic_energy_percent": {"O": 95}}, {"branches": 1, "range_cm-1": [702, 709], "kinetic_energy_percent": {"O": 96}}], "zero_point_energy_meV_per_atom": 55.1, "vibrational_free_energy_meV_per_atom": {"50 K": 55, "100 K": 52, "200 K": 39, "298 K": 18, "600 K": -86, "1000 K": -280}, "vibrational_entropy_J_per_K_mol_atoms": {"50 K": 2.5, "100 K": 7.6, "200 K": 17.1, "298 K": 24.6, "600 K": 40.2, "1000 K": 52.5}, "isochoric_heat_capacity_J_per_K_mol_atoms": {"50 K": 4.8, "100 K": 10.2, "200 K": 17.1, "298 K": 20.4, "600 K": 23.6, "1000 K": 24.4}, "isochoric_specific_heat_at_298_K_J_per_g_K": 0.312, "mean_on_site_force_constant_N_per_m": {"Rb": 42, "La": 155, "Ir": 660, "O": 166}, "rms_displacement_along_one_axis_at_298_K_Å": {"Rb": 0.148, "La": 0.082, "Ir": 0.064, "O": 0.098}, "rms_displacement_along_one_axis_at_0_K_Å": {"Rb": 0.055, "La": 0.035, "Ir": 0.027, "O": 0.06}, "rms_displacement_by_axis_at_298_K_Å": {"Rb": {"c": 0.08, "perpendicular to c": 0.172}, "La": {"c": 0.069, "perpendicular to c": 0.087}, "Ir": {"c": 0.054, "perpendicular to c": 0.069}, "O": {"c": 0.086, "perpendicular to c": 0.104}}}, "ground_state": {"method": "r²SCAN", "program": "dft", "energy_above_hull_meV_per_atom": 0, "magnetic_order": "antiferromagnetic"}, "notes_on_the_results": {"notes": ["With so small a gap the electrons are smeared by 0.15 eV, as a metal's are, which can put some of them across it.", "The band gap in r²SCAN is too small for Born charges, so the LO–TO splitting is left out near Γ, and the top of each band of modes may be too low. So may the highest frequency, and any gap between the bands may be too wide or not be real.", "The zone's boundary is listed only where a wave doubles the cell. The softest mode there has 62% of its kinetic energy on La, 23% on O and 11% on Rb, and moves the atoms mostly perpendicular to c. La moves furthest.", "The forces are those of its calculated antiferromagnetic order at 0 K.", "The remaining notes are on the crystal's structure and ground state.", "In its magnetic order, a distortion shifts atoms by up to 0.03 Å, which is averaged out in the structure that is given.", "Without a U, the gap in r²SCAN of a compound with moments on an open d shell can be several times too narrow.", "By the formula's charges, its Ir has four 5d electrons, and in an octahedron spin–orbit coupling usually leaves such an ion with no moment (J = 0). So the real crystal may well have no moments on Ir, and no order of them. In our tests K₂OsBr₆ and Ba₂YIrO₆ kept their moments even with the coupling, though both are really non-magnetic (Warzanowski et al., doi:10.1103/PhysRevB.108.125120, 2023; and Hammerath et al., arXiv:1707.06027, 2017)."]}, "run_times": {"this_property": ["r²SCAN single point, 95 runs (76 atoms, spin-polarised): from 3.3 min to 17 min (both of those: 64 k-points) on 16 vCPUs, summing to 15 h.", "r²SCAN single point, 234 runs (152 atoms, spin-polarised): from 4.6 min (32 k-points) to 28 min (64 k-points) on 32 vCPUs, summing to 55 h.", "phonopy, phonon spectrum and thermal properties from given force constants (38 atoms): 4 s on 4 vCPUs (AMD EPYC).", "phonopy, phonon density of states from given force constants (38 atoms): 3 s on 4 vCPUs (AMD EPYC).", "phonopy, phonon dispersion from given force constants (38 atoms): 1 s on 4 vCPUs (AMD EPYC).", "Together these used 1992 vCPU-hours."]}}